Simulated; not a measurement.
{"formula": "CsLiYBr5", "space_group": "C2/c", "property": "relaxed structure and formation energy", "method": {"name": "r²SCAN+rVV10", "program": "dft"}, "notes": ["The hull is built from a list of measured and predicted phases of these elements, in the same method. Most of those were relaxed by a learned potential and then loosely by DFT, which in a few left the potential's cell as it was.", "In our tests the cohesive energies of 22 transition metals missed by 0.4 eV per atom on average, and a compound carries its elements' errors in proportion.", "A label such as Br1 counts that element's sites, in the structure's order.", "The formation energy is relative to bcc Cs, bcc Li, hcp Y (ferromagnetic in r²SCAN+rVV10, unlike the real metal; the moments lower that metal by about 40 meV per Y atom) and solid Br₂.", "Our list of phases has no other structure of this formula, so none was compared.", "The gap of a halide in r²SCAN+rVV10 is typically 25 to 35% too narrow, by our tests."], "values": {"formation_energy_eV_per_atom": -2.011, "energy_above_hull_meV_per_atom": 52, "cohesive_energy_eV_per_atom": 3.78, "band_gap_eV": 4.44, "gap_is_direct": false, "least_direct_gap_eV": 4.45, "density_g_per_cm3": 3.67, "volume_Å3_per_atom": 35.53, "magnetic_order": "none", "dimensions_of_bonding": 3, "is_polar": false, "nearest_neighbours_Å": {"Li–Br": 2.51, "Y–Br": 2.77, "Cs–Br": 3.5}, "neighbours": {"Cs": "9 Br at 3.50 to 4.29 Å and 1 Li at 4.24 Å", "Li": "4 Br (2 at 2.51 and 2 at 2.62 Å) [LiBr₄ tetrahedron, angles 99 to 117°]", "Y": "6 Br (2 at 2.77, 2 at 2.79 and 2 at 2.80 Å) [YBr₆ octahedron, angles 86 to 94°]", "Br1": "2 Y at 2.77 Å (139° apart) and 1 Cs at 3.50 Å", "Br2": "1 Li at 2.51 Å, 1 Y at 2.79 Å and 2 Cs at 3.50 and 3.94 Å", "Br3": "1 Li at 2.62 Å, 1 Y at 2.80 Å and 2 Cs at 3.56 and 4.29 Å"}, "lowest_mixture_of_other_formulas": [{"formula": "CsY2Br7", "space_group": "Pnma", "share_of_atoms": 0.417, "formation_energy_eV_per_atom": -2.16, "structure_is_by_analogy": true}, {"formula": "Cs2LiYBr6", "space_group": "Fm-3m", "share_of_atoms": 0.417, "formation_energy_eV_per_atom": -2.098, "structure_is_from": "the Materials Project"}, {"formula": "LiBr", "space_group": "Fm-3m", "share_of_atoms": 0.167, "formation_energy_eV_per_atom": -1.736, "structure_is_from": "the Materials Project"}], "energy_above_that_mixture_meV_per_atom": 52}, "structure": {"cell": {"a": 9.21, "b": 12.642, "c": 10.384, "beta": 109.91}, "sites": [["Cs", "4e", 0, 0.3538, 0.25], ["Li", "4e", 0, 0.6889, 0.25], ["Y", "4a", 0, 0, 0], ["Br", "4e", 0, 0.0766, 0.25], ["Br", "8f", 0.105, 0.2007, 0.6005], ["Br", "8f", 0.198, 0.4245, 0.9412]], "relaxed_in": "r²SCAN+rVV10", "before_relaxation": {"source": "a calculated one from the Alexandria database", "space_group": "C2/c", "cell": {"a": 9.686, "b": 13.035, "c": 10.753, "beta": 113.41}, "sites": [["Cs", "4e", 0, 0.3418, 0.25], ["Li", "4e", 0, 0.6928, 0.25], ["Y", "4a", 0, 0, 0], ["Br", "4e", 0, 0.0664, 0.25], ["Br", "8f", 0.0953, 0.1989, 0.5993], ["Br", "8f", 0.2018, 0.4314, 0.9191]]}}, "notes_on_the_results": {"notes": ["DFT reaches this structure both by itself and after a learned potential has taken the relaxation's first steps. No distortion of lower symmetry was looked for, except any that an order of spins or orbitals brings, so the crystal may be unstable against one.", "Through its 4 Br, Li shares corners with 4 Y. Through its 6 Br, Y shares corners with 4 Li and 2 Y (Y–Br–Y 139°). That count leaves out Cs.", "No moments survive from a start with parallel spins.", "The band gap is indirect, from the zone-boundary point k = (0.5, 0.5, 0) to Γ. The least direct gap lies at a point near k = (0, 0.13, 0). Here k is in the reciprocal axes of the conventional cell."], "on_the_method": {"known_error": "On compounds with a large volume per atom in our tests, it missed measured formation enthalpies by 0.06 eV per atom and volumes by 1.7% on average. Its competing phases and elements may have used any of our builds. Put on one zero, their energies agreed within 0.13 meV per atom in nine of ten, but about one magnetic run in fifty ended in another state."}}, "run_times": {"relaxation_and_ground_state": ["The learned potential PET-MAD, first guess at the structure, which DFT may not use (16 atoms): 15 s on 4 vCPUs (AMD EPYC).", "r²SCAN+rVV10 single point, 2 runs (16 atoms, 18 k-points, spin-polarised): 5 to 11 s each on 16 vCPUs.", "r²SCAN+rVV10 relaxation, 4 runs (16 atoms): from 7 s (12 k-points, 2 steps) to 44 s (84 k-points, 2 steps) on 16 vCPUs (Intel Xeon), summing to 69 s.", "r²SCAN+rVV10 single point with band energies, 3 runs (16 atoms, 18 k-points): from 12 s (bands at 35 k-points) to 20 s (bands at 15 k-points) on 16 vCPUs (Intel Xeon), summing to 51 s.", "Together these used 37 vCPU-minutes."]}}